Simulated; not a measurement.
{"formula": "NaLi2SbCl8", "space_group": "P-1", "property": "effective masses", "method": {"name": "r²SCAN+rVV10 without spin–orbit coupling or phonons, as the bare bands' conductivity masses, averaged over each edge's carriers at 300 K", "program": "The DFT code and BoltzTraP2 26.3.1", "known_error": "We have no test on bands as narrow as its holes', whose masses depend strongly on the functional, and whose real carriers often hop as small polarons, while in our tests the electrons' masses of 12 semiconductors were 8% off HSE06's."}, "notes": ["A carrier's mass is the harmonic mean over directions.", "The distance to the next band is the least at one k-point, among the states within 0.1 eV of the edge.", "A density-of-states mass gives the effective density of states at 300 K, and can lie under the conductivity mass where a band isn't parabolic.", "Coordinates of k are in the reciprocal axes of the conventional cell.", "The remaining notes are on the crystal's structure and ground state.", "The gap of a halide in r²SCAN+rVV10 is typically 25 to 35% too narrow, by our tests."], "caution": "The crystal's structure or ground state is in some doubt; see the notes after the results.", "structure": {"cell": {"a": 6.276, "b": 7.389, "c": 7.44, "alpha": 65.73, "beta": 90.03, "gamma": 73.6}, "sites": [["Na", "1a", 0, 0, 0], ["Li", "2i", 0.5127, 0.5057, 0.8019], ["Sb", "1g", 0, 0.5, 0.5], ["Cl", "2i", 0.2355, 0.7238, 0.4004], ["Cl", "2i", 0.2305, 0.3047, 0.817], ["Cl", "2i", 0.2377, 0.2777, 0.3749], ["Cl", "2i", 0.3022, 0.7551, 0.8929]], "relaxed_in": "r²SCAN+rVV10", "starting_structure": "a calculated one from the Alexandria database"}, "values": {"electron_mass_mₑ": 2.2, "electron_masses_by_direction_mₑ": {"at 7° from b": 1.5, "at 3° from the normal to the ab plane": 2.2, "at 9° from the normal to the bc plane": 4.7}, "electron_density_of_states_mass_mₑ": 2.0, "effective_density_of_conduction_states_at_300_K_per_cm3": 7e+19, "conduction_bottom_at": "Γ", "distance_to_the_next_conduction_band_eV": 3.68, "hole_mass_mₑ": 8.7, "hole_masses_by_direction_mₑ": {"at 14° from [011]": 4.4, "at 12° from [01−1]": 13, "at 6° from the normal to the bc plane": 24}, "hole_density_of_states_mass_mₑ": 11, "effective_density_of_valence_states_at_300_K_per_cm3": 8.6e+20, "valence_top_at": "near k = (0.27, 0, −0.51)", "distance_to_the_next_valence_band_eV": 0.01}, "ground_state": {"method": "r²SCAN+rVV10", "program": "dft", "energy_above_hull_meV_per_atom": 69, "magnetic_order": "none"}, "notes_on_the_results": {"notes": ["The remaining notes are on the crystal's structure and ground state.", "The crystal's relaxation moved far from the starting structure."]}, "run_times": {"this_property": ["r²SCAN+rVV10 single point with band energies, 5 runs (12 atoms, 36 k-points): from 6 s (bands at 110 k-points) to 23 s (bands at 288 k-points) on 16 vCPUs (Intel Xeon), summing to 77 s.", "r²SCAN+rVV10 single point with band energies (12 atoms, 36 k-points, bands at 1 k-point): 14 s on 4 vCPUs (Intel Xeon).", "BoltzTraP2, band interpolation and Boltzmann transport (12 atoms, 6 bands, 449 irreducible k-points): 6 s on 4 vCPUs (AMD EPYC).", "Together these used 22 vCPU-minutes."]}}